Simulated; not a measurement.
{"formula": "Lu3Mn3Ga2Si", "space_group": "P-62m", "property": "magnetic moments under pressure", "method": {"name": "r²SCAN, from cells of slightly less and more volume with the shape and atoms relaxed, at 0 K", "program": "dft", "known_error": "In our tests of r²SCAN on three strongly magnetic metals, the net moment's fall with pressure was within 12% of the measured one in two of them, but three times too small in YFe₂, and in 29 crystals whose d ln m/d ln V was 1 or more, another meta-GGA found no magnetic order in half, and typically differed by a factor of two in the rest."}, "notes": ["r²SCAN can give V, Cr or Mn moments that are too large, or that the real metal lacks, and may then make it far too soft. In one test, on ten metals in which a third or more of the atoms were of those elements and had at least 1 μB, three bulk moduli were 24 to 43% below the measured ones, and the rest within 18%.", "The remaining notes are on the crystal's structure and ground state.", "r²SCAN can give a metal moments that are too large, or that the real one lacks, and can choose the wrong order.", "r²SCAN's large moments on Mn made several metals' volumes over 5% too large in our tests."], "caution": "The crystal's structure or ground state is in some doubt; see the notes after the results.", "structure": {"cell": {"a": 6.936, "c": 4.05}, "sites": [["Lu", "3f", 0.4168, 0, 0], ["Mn", "3g", 0.7682, 0, 0.5], ["Ga", "2d", "1/3", "2/3", 0.5], ["Si", "1a", 0, 0, 0]], "relaxed_in": "r²SCAN", "starting_structure": "a measured one from the Crystallography Open Database"}, "values": {"log_moment_slope_with_log_volume": 0.64, "hydrostatic_bulk_modulus_GPa": 81.2}, "ground_state": {"method": "r²SCAN", "program": "dft", "energy_above_hull_meV_per_atom": 14, "magnetic_order": "antiferromagnetic"}, "notes_on_the_results": {"notes": ["With 2% less and more volume (steps of 0.02 in ln V), and the shape and atoms relaxed, in the same magnetic order, the pressure changes by +1.69 and −1.56 GPa, which is a bulk modulus of 81.2 GPa. Each 1% of volume changes a by 0.37% and c by 0.26%.", "The integral of the spin density's size, which is 1.46 μB per atom, changes by −1.32% when squeezed and by +1.25% when stretched, so d ln m/d ln V is 0.64.", "The remaining notes are on the crystal's structure and ground state.", "A non-collinear magnetic order, of which none was calculated, is likely to be lower.", "In its magnetic order, a distortion strains the crystal by up to 0.4% and shifts atoms by up to 0.03 Å, which is averaged out in the structure that is given."]}, "run_times": {"this_property": ["r²SCAN relaxation in a fixed cell, 7 runs (18 atoms, 252 k-points, spin-polarised): from 2.3 min (3 steps) to 4.7 min (4 steps) on 16 vCPUs (AMD EPYC), summing to 22 min."]}}